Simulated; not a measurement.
{"formula": "AuCrTe4", "space_group": "P2/m", "property": "phonon spectrum", "method": {"name": "harmonic phonons by finite displacements in r²SCAN+rVV10", "program": "The DFT code for the forces and phonopy 4.13 for the interpolation, with our own scripts for the force constants and sums", "known_error": "In our tests on crystals that r²SCAN makes magnetic metals, the highest optical frequency at Γ, without any longitudinal shift, was typically 4% from the measured one and at worst 19% (12 crystals), but it gave a stable ferromagnet (hcp Co) a large imaginary mode in two programs."}, "notes": ["The force constants are from frozen waves at 10 distinct wavevectors, on a superlattice that is at least 11 Å across.", "The electrons are smeared by 0.15 eV, which weakens any anomaly that comes from the Fermi surface.", "The sums over the modes are given whether or not the crystal survives to each temperature, and leave out anharmonicity, thermal expansion, the electrons' part and the spins' part.", "The k-points can move a metal's low modes far: in our tests a denser mesh raised one by half in one metal, and made a large imaginary one real in another.", "An instability that the Fermi surface causes between the calculated wavevectors could be missed, as could a weak one to a uniform strain.", "The Debye temperature is that of a Debye spectrum with the same mean frequency, and can lie far from the usual one, which rests on the sound waves.", "The dispersion's lines are in the reciprocal axes of the conventional cell, and run from Γ up to the wave that doubles the primitive cell. A point with * is interpolated, which is least sure for the lowest branches, and can make a real mode imaginary.", "Wavevectors q are in the reciprocal axes of the conventional cell.", "The values leave out spin–orbit coupling.", "The remaining notes are on the crystal's structure and ground state.", "r²SCAN+rVV10 can give a metal moments that are too large, or that the real one lacks, and can choose the wrong order."], "caution": "Some of these results are doubtful; see the notes after them.", "values": {"has_imaginary_modes": false, "highest_frequency_cm-1": 245, "optical_frequencies_at_gamma_cm-1": [53, 56, 75, 93, 102, 103, 111, 118, 135, 161, 169, 178, 218, 227, 240], "frequencies_at_zone_boundary_cm-1": {"q = (1/2, 0, 1/2)": [24, 32, 53, 56, 61, 68, 75, 95, 115, 120, 124, 139, 154, 171, 178, 220, 222, 240], "q = (1/2, 0, 0)": [31, 35, 42, 55, 58, 77, 91, 95, 99, 115, 121, 145, 159, 170, 178, 221, 224, 245], "q = (0, 0, 1/2)": [33, 36, 38, 41, 52, 63, 84, 103, 108, 115, 122, 141, 158, 172, 178, 217, 226, 234], "q = (1/2, 1/2, 1/2)": [49, 58, 61, 67, 75, 97, 98, 98, 101, 113, 119, 133, 158, 170, 179, 210, 227, 236], "q = (0, 1/2, 0)": [52, 58, 68, 75, 82, 93, 95, 98, 110, 112, 117, 139, 153, 170, 178, 209, 225, 233], "q = (0, 1/2, 1/2)": [55, 58, 70, 79, 86, 94, 96, 96, 97, 109, 117, 146, 154, 170, 178, 210, 226, 240], "q = (1/2, 1/2, 0)": [58, 61, 67, 73, 79, 85, 88, 99, 104, 117, 122, 145, 154, 170, 179, 209, 226, 228]}, "dispersion_cm-1": {"(ζ, 0, 0)": {"ζ = 0": [0, 0, 0, 53, 56, 75, 93, 102, 103, 111, 118, 135, 161, 169, 178, 218, 227, 240], "ζ = 1/8*": [14, 14, 20, 53, 56, 74, 89, 102, 105, 112, 119, 137, 161, 169, 178, 218, 227, 241], "ζ = 1/4*": [25, 26, 33, 54, 60, 71, 86, 99, 104, 115, 120, 140, 160, 169, 178, 219, 226, 242], "ζ = 3/8*": [30, 34, 38, 56, 58, 74, 88, 97, 101, 116, 121, 144, 159, 169, 178, 220, 225, 244], "ζ = 1/2": [31, 35, 42, 55, 58, 77, 91, 95, 99, 115, 121, 145, 159, 170, 178, 221, 224, 245]}, "(0, ζ, 0)": {"ζ = 0": [0, 0, 0, 53, 56, 75, 93, 102, 103, 111, 118, 135, 161, 169, 178, 218, 227, 240], "ζ = 1/8*": [15, 22, 38, 54, 62, 74, 90, 105, 107, 110, 123, 136, 160, 168, 177, 220, 223, 239], "ζ = 1/4*": [28, 44, 58, 68, 71, 78, 83, 107, 110, 113, 127, 137, 157, 168, 173, 215, 223, 237], "ζ = 3/8*": [41, 59, 69, 74, 77, 81, 90, 108, 110, 114, 120, 138, 154, 171, 175, 210, 225, 234], "ζ = 1/2": [52, 58, 68, 75, 82, 93, 95, 98, 110, 112, 117, 139, 153, 170, 178, 209, 225, 233]}, "(0, 0, ζ)": {"ζ = 0": [0, 0, 0, 53, 56, 75, 93, 102, 103, 111, 118, 135, 161, 169, 178, 218, 227, 240], "ζ = 1/8*": [10, 11, 16, 52, 55, 74, 91, 103, 105, 111, 119, 136, 161, 169, 178, 218, 227, 239], "ζ = 1/4*": [20, 21, 30, 49, 51, 71, 88, 103, 107, 112, 120, 138, 160, 170, 178, 218, 227, 237], "ζ = 3/8*": [29, 30, 40, 45, 49, 67, 85, 103, 108, 114, 121, 140, 159, 171, 178, 217, 227, 235], "ζ = 1/2": [33, 36, 38, 41, 52, 63, 84, 103, 108, 115, 122, 141, 158, 172, 178, 217, 226, 234]}}, "density_of_states": {"bin_width_cm-1": 20, "percent_of_modes": [0, 5, 11, 15, 9, 17, 8, 8, 11, 0, 5, 11, 1]}, "mean_frequency_cm-1": 122, "mean_frequency_by_element_cm-1": {"Au": 96, "Cr": 205, "Te": 108}, "debye_temperature_of_the_mean_frequency_K": 235, "widest_gap_cm-1": 30, "branch_groups": [{"branches": 12, "range_cm-1": [0, 146], "kinetic_energy_percent": {"Te": 80, "Au": 17}}, {"branches": 1, "range_cm-1": [153, 161], "kinetic_energy_percent": {"Te": 98}}, {"branches": 2, "range_cm-1": [167, 179], "kinetic_energy_percent": {"Te": 53, "Au": 47}}, {"branches": 3, "range_cm-1": [209, 245], "kinetic_energy_percent": {"Cr": 87, "Te": 13}}], "zero_point_energy_meV_per_atom": 22.8, "vibrational_free_energy_meV_per_atom": {"50 K": 21, "100 K": 15, "200 K": -12, "298 K": -50, "600 K": -211, "1000 K": -485}, "vibrational_entropy_J_per_K_mol_atoms": {"50 K": 7.2, "100 K": 17.8, "200 K": 32.6, "298 K": 42.0, "600 K": 59.1, "1000 K": 71.8}, "isochoric_heat_capacity_J_per_K_mol_atoms": {"50 K": 11.4, "100 K": 19.0, "200 K": 23.1, "298 K": 24.1, "600 K": 24.7, "1000 K": 24.9}, "isochoric_specific_heat_at_298_K_J_per_g_K": 0.19, "mean_on_site_force_constant_N_per_m": {"Au": 143, "Cr": 138, "Te": 103}, "rms_displacement_along_one_axis_at_298_K_Å": {"Au": 0.107, "Cr": 0.094, "Te": 0.103}, "rms_displacement_along_one_axis_at_0_K_Å": {"Au": 0.036, "Cr": 0.044, "Te": 0.039}, "rms_displacement_by_axis_at_298_K_Å": {"Au": {"a": 0.128, "b": 0.089, "c": 0.099}, "Cr": {"a": 0.095, "b": 0.089, "c": 0.099}, "Te": {"a": 0.105, "b": 0.096, "c": 0.107}}}, "structure": {"cell": {"a": 5.534, "b": 4.027, "c": 7.456, "beta": 91.05}, "sites": [["Au", "1a", 0, 0, 0], ["Cr", "1f", 0, 0.5, 0.5], ["Te", "2m", 0.2974, 0, 0.3801], ["Te", "2n", 0.2231, 0.5, 0.8299]], "relaxed_in": "r²SCAN+rVV10", "starting_structure": "a calculated one from the Materials Project"}, "ground_state": {"method": "r²SCAN+rVV10", "program": "dft", "energy_above_hull_meV_per_atom": 0, "magnetic_order": "antiferromagnetic"}, "notes_on_the_results": {"notes": ["The zone's boundary is listed only where a wave doubles the cell. The softest mode there has 55% of its kinetic energy on Te and 45% on Au. Au moves furthest.", "It's calculated as a metal, without LO–TO splitting, so if the real crystal has a gap, the top of each band of modes may be too low.", "The forces are those of its calculated antiferromagnetic order at 0 K.", "The remaining notes are on the crystal's structure and ground state.", "The ground state's bands, in r²SCAN+rVV10, touch or overlap only slightly, and that functional can close a real gap.", "Spin–orbit coupling takes the ground state's density of states at the Fermi level from 0.07 to 0.09 per eV per atom."]}, "run_times": {"this_property": ["r²SCAN+rVV10 single point, 77 runs (spin-polarised): from 45 s (12 atoms, 288 k-points) to 12 min (48 atoms, 72 k-points) on 16 vCPUs, summing to 5.4 h.", "phonopy, phonon spectrum and thermal properties from given force constants (6 atoms): 1 s on 4 vCPUs (AMD EPYC).", "phonopy, phonon density of states from given force constants (6 atoms): 2 s on 4 vCPUs (AMD EPYC).", "phonopy, phonon dispersion from given force constants (6 atoms): 2 s on 4 vCPUs (AMD EPYC).", "Together these used 86 vCPU-hours."]}}